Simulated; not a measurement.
{"formula": "Ni3Pt2", "space_group": "I4/mmm", "property": "orbital make-up of the electronic states", "method": {"name": "r²SCAN, with Löwdin's projections of the states", "program": "our DFT code", "known_error": "In our tests on 61 crystals, our DFT code and VASP agreed within 0.05 eV on a centre and 1 point on a share nine times in ten, but another choice of orbitals often changes a share by 10 to 60% of itself, and typically moves a centre by 0.1 eV, or by 0.3 for an early metal's d and 0.7 for a metal's p."}, "notes": ["Our DFT code projects the states on free atoms' orbitals, made orthogonal by Löwdin's method, and our own script averages over energy, so counts and shares are approximate.", "A shell's centre is the mean energy of the middle 80% of its filled states, over all its element's atoms, and its marks are the means around their 10% and 90% points. Its count includes its share of the bonds, so a formally empty shell has one too.", "Energies are from the Fermi level, and states are counted down to −12 eV. A shell may have gaps between its marks, so its centre is a mean and needn't be a level. Weight in a distant band can pull a mark far out, and the centre too.", "Densities of states are of both spins, and are converged to about 5%, except beside narrow peaks and in dips. Those at the Fermi level are averaged over about 0.1 eV, so beside a steep edge they take in its tail.", "The rest of the states lies in shells that aren't named, such as most elements' outer s, or in no orbital, as between the atoms. Most metals' empty p shells aren't projected on, so their neighbours' counts and shares take in part of that weight.", "These states are calculated without spin–orbit coupling, which would split Pt 5d.", "The remaining notes are on the crystal's structure and ground state.", "r²SCAN can give a metal moments that are too large, or that the real one lacks, and can choose the wrong order."], "caution": "The crystal's structure or ground state is in some doubt; see the notes after the results.", "values": {"filled_shells": {"Ni 3d": {"electrons_per_atom": 8.8, "centre_eV": -2.18, "lower_mark_eV": -4.2, "upper_mark_eV": -0.6}, "Pt 5d": {"electrons_per_atom": 9.0, "centre_eV": -3.6, "lower_mark_eV": -6.2, "upper_mark_eV": -0.8}}, "states_at_the_fermi_level_per_eV_per_atom": 1.07, "mean_states_per_eV_per_atom_in_ranges_from_the_fermi_level": {"−1.5 to 0 eV": 1.76, "−0.3 to 0 eV": 1.21, "0 to 0.3 eV": 1.07, "0 to 1.5 eV": 0.63}, "shares_at_the_fermi_level_percent": {"Ni 3d": 67, "Pt 5d": 25, "the rest": 8}, "states_at_the_fermi_level_per_eV_per_atom_of_its_element": {"Ni 3d": 1.19, "Pt 5d": 0.66}}, "structure": {"cell": {"a": 2.685, "c": 17.494}, "sites": [["Ni", "2a", 0, 0, 0], ["Ni", "4e", 0, 0, 0.4118], ["Pt", "4e", 0, 0, 0.1896]], "relaxed_in": "r²SCAN", "starting_structure": "a calculated one from the Alexandria database"}, "ground_state": {"method": "r²SCAN", "program": "our DFT code", "energy_above_hull_meV_per_atom": 92, "magnetic_order": "ferromagnetic"}, "notes_on_the_results": {"notes": ["Within 1.5 eV of the Fermi level the density of states, per eV and atom and averaged over about 0.1 eV, is highest (2.45) at −1.25 eV. Within 1.5 eV of the Fermi level it is lowest (0.25) at +1.35 eV.", "The remaining notes are on the crystal's structure and ground state.", "Another structure of this formula, one from Alexandria in space group P-1, lies 53 meV per atom below the crystal."]}, "run_times": {"this_property": ["Our DFT code, r²SCAN single point with density of states (5 atoms, 13×13×13 k-mesh, 25×25×25 k-mesh for the density of states, spin-polarised): 51 s on 16 vCPUs (AMD EPYC)."]}}